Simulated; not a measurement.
{"formula": "Rb3Ti3Te11", "space_group": "P2_1/c", "property": "relaxed structure and formation energy", "method": {"name": "r²SCAN+rVV10", "program": "dft", "known_error": "On compounds with a large volume per atom in our tests, it missed measured formation enthalpies by 0.06 eV per atom and volumes by 1.7% on average. Its competing phases and elements may have used any of our builds. Put on one zero, their energies agreed within 0.13 meV per atom in nine of ten, but about one magnetic run in fifty ended in another state."}, "notes": ["The values with spin–orbit coupling rest on a further run, with no atom moved and the spins started along c. All the others leave it out.", "The hull is built from a list of measured and predicted phases of these elements, in the same method. Most of those were relaxed by a learned potential and then loosely by DFT, which in a few left the potential's cell as it was.", "In our tests the cohesive energies of 22 transition metals missed by 0.4 eV per atom on average, and a compound carries its elements' errors in proportion.", "A label such as Rb1 counts that element's sites, in the structure's order.", "The formation energy is relative to bcc Rb, ω-Ti (lower in r²SCAN+rVV10 than its usual form) and trigonal Te.", "Our list of phases has no other structure of this formula, so none was compared.", "Without a U, the gap in r²SCAN+rVV10 of a compound with moments on an open d shell can be several times too narrow.", "r²SCAN+rVV10 can choose the wrong magnetic order, or give one to a crystal that really has none."], "caution": "Some of these results are doubtful; see the notes after them.", "values": {"formation_energy_eV_per_atom": -0.839, "energy_above_hull_meV_per_atom": 0, "cohesive_energy_eV_per_atom": 3.47, "band_gap_eV": 0.33, "gap_is_direct": false, "least_direct_gap_eV": 0.4, "density_g_per_cm3": 5.05, "volume_Å3_per_atom": 34.91, "magnetic_order": "antiferromagnetic", "kind_of_order_is_decided_in_this_method": false, "net_moment_μB_per_formula_unit": 0.0, "formation_energy_with_spin_orbit_eV_per_atom": -0.833, "band_gap_with_spin_orbit_eV": 0.32, "dimensions_of_bonding": 3, "is_polar": false, "nearest_neighbours_Å": {"Ti–Te": 2.64, "Rb–Te": 3.58}, "neighbours": {"Rb1": "9 Te at 3.58 to 4.13 Å [1 more Te at 4.59 Å]", "Rb2": "10 Te at 3.71 to 4.15 Å [1 more Te at 4.75 Å]", "Rb3": "12 Te at 3.64 to 4.28 Å", "Ti1 and Ti3": "7 Te at 2.71 to 2.92 Å and 1 Ti at 3.16 to 3.20 Å [distorted TiTe₇ pentagonal bipyramid]", "Ti2": "6 Te at 2.64 to 2.95 Å and 2 Ti at 3.16 and 3.20 Å [TiTe₆ octahedron, uneven bonds, angles 63 to 105°]", "Te1": "2 Ti at 2.66 and 2.71 Å (73° apart) and 3 Rb (1 at 3.70, 1 at 3.90 and 1 at 4.08 Å)", "Te2": "2 Ti at 2.81 and 2.88 Å, 2 Te at 2.92 and 3.13 Å and 2 Rb at 3.83 and 4.15 Å", "Te3": "1 Ti at 2.80 Å, 3 Te (2 at 3.13 and 1 at 3.20 Å) and 3 Rb (1 at 3.58, 1 at 3.73 and 1 at 3.74 Å)", "Te4": "2 Ti at 2.79 and 2.95 Å, 1 Te at 2.83 Å and 4 Rb at 3.71 to 4.24 Å", "Te5": "2 Ti at 2.79 and 2.87 Å, 1 Te at 2.92 Å and 3 Rb (1 at 3.93, 1 at 3.94 and 1 at 4.13 Å)", "Te6": "2 Ti at 2.64 and 2.79 Å (71° apart) and 4 Rb (1 at 3.64, 2 at 3.65 and 1 at 4.08 Å)", "Te7": "2 Ti at 2.85 and 2.88 Å, 2 Te at 2.89 and 3.13 Å and 3 Rb (1 at 3.82, 1 at 3.92 and 1 at 4.28 Å)", "Te8, Te9 and Te11": "2 Ti at 2.80 to 2.92 Å, 2 Te (1 at 2.81 to 2.89 and 1 at 3.20 to 3.36 Å) and 2 Rb at 3.76 to 4.03 Å", "Te10": "1 Ti at 2.80 Å, 1 Te at 2.81 Å (Ti–Te–Te 60°) and 3 Rb (1 at 3.67, 1 at 3.77 and 1 at 3.96 Å)"}, "lowest_mixture_of_other_formulas": [{"formula": "TiTe2", "space_group": "P-3m1", "share_of_atoms": 0.529, "formation_energy_eV_per_atom": -0.83, "structure_is_from": "the Materials Project"}, {"formula": "Rb2Te3", "space_group": "Pnma", "share_of_atoms": 0.368, "formation_energy_eV_per_atom": -0.872, "structure_is_from": "the Materials Project"}, {"formula": "Rb2Te5", "space_group": "C2/m", "share_of_atoms": 0.103, "formation_energy_eV_per_atom": -0.642, "structure_is_from": "the Materials Project"}], "energy_above_that_mixture_meV_per_atom": -12}, "measured": ["Measured at 153 K: a = 10.576 Å, b = 15.045 Å, c = 17.718 Å and β = 123.64° (Huang and Ibers, Acta Crystallographica C, 2000; COD 2011299). The relaxed volume is 1.1% larger. In the measured cell, the relaxed fractional coordinates put every atom within 0.07 Å of its measured place.", "Measured: volume 34.52 Å³/atom (153 K, diffraction)."], "structure": {"cell": {"a": 10.624, "b": 15.106, "c": 17.771, "beta": 123.65}, "sites": [["Rb", "4e", 0.0726, 0.0266, 0.1463], ["Rb", "4e", 0.2104, 0.6214, 0.9428], ["Rb", "4e", 0.4262, 0.1109, 0.8759], ["Ti", "4e", 0.1499, 0.7002, 0.1824], ["Ti", "4e", 0.1616, 0.216, 0.9785], ["Ti", "4e", 0.4541, 0.1879, 0.175], ["Te", "4e", 0.0563, 0.2089, 0.8038], ["Te", "4e", 0.0841, 0.1055, 0.4736], ["Te", "4e", 0.0926, 0.5328, 0.2246], ["Te", "4e", 0.1381, 0.693, 0.5508], ["Te", "4e", 0.1891, 0.2157, 0.6327], ["Te", "4e", 0.2856, 0.0598, 0.0435], ["Te", "4e", 0.3286, 0.6644, 0.3719], ["Te", "4e", 0.3568, 0.6593, 0.7361], ["Te", "4e", 0.3548, 0.5657, 0.1907], ["Te", "4e", 0.4134, 0.1491, 0.3142], ["Te", "4e", 0.4397, 0.2007, 0.5409]], "relaxed_in": "r²SCAN+rVV10", "before_relaxation": {"source": "a measured one from the Crystallography Open Database", "space_group": "P2_1/c", "cell": {"a": 10.576, "b": 15.045, "c": 17.718, "beta": 123.64}, "sites": [["Rb", "4e", 0.0704, 0.0288, 0.1471], ["Rb", "4e", 0.2141, 0.6197, 0.9413], ["Rb", "4e", 0.426, 0.1097, 0.8773], ["Ti", "4e", 0.151, 0.698, 0.1811], ["Ti", "4e", 0.1575, 0.2157, 0.9777], ["Ti", "4e", 0.4533, 0.1877, 0.1767], ["Te", "4e", 0.0537, 0.2084, 0.8037], ["Te", "4e", 0.0831, 0.1043, 0.4755], ["Te", "4e", 0.093, 0.5308, 0.2237], ["Te", "4e", 0.1428, 0.6943, 0.5506], ["Te", "4e", 0.1867, 0.2143, 0.6332], ["Te", "4e", 0.2835, 0.0597, 0.045], ["Te", "4e", 0.3304, 0.6628, 0.3711], ["Te", "4e", 0.3574, 0.659, 0.735], ["Te", "4e", 0.3583, 0.5652, 0.1889], ["Te", "4e", 0.4121, 0.1502, 0.3163], ["Te", "4e", 0.4386, 0.2016, 0.5419]]}}, "notes_on_the_results": {"notes": ["DFT reaches this structure both by itself and after a learned potential has taken the relaxation's first steps. No distortion of lower symmetry was looked for, except any that an order of spins or orbitals brings, so the crystal may be unstable against one.", "Through their 7 Te, Ti1 and Ti3 each share faces with 2 Ti. Through its 6 Te, Ti2 shares faces with 2 Ti. That count leaves out Rb.", "The relaxed crystal is itself among the listed phases, one from the Materials Project, and the Materials Project or the COD lists a sample in its space group.", "The magnetic order is undecided, since the lowest states are too close to rank with confidence.", "The band gap is indirect, from Γ to the zone-boundary point k = (0.5, 0, 0). The least direct gap lies at Γ. Here k is in the reciprocal axes of the conventional cell.", "Spin–orbit coupling changes the gap by at most a third, and on average narrows the direct gaps by under a third of the least one, so the bands are taken not to be inverted by it. Its band edges weren't searched for again with spin–orbit coupling, so its gap with that may be too wide."]}, "run_times": {"relaxation_and_ground_state": ["The learned potential PET-MAD, first guess at the structure, which DFT may not use (68 atoms): 13 s on 4 vCPUs (Intel Xeon).", "r²SCAN+rVV10 single point, 29 runs: from 42 s (68 atoms, 12 k-points, light settings) to 5.9 min (68 atoms, 32 k-points, spin-polarised) on 16 vCPUs (Intel Xeon), summing to 77 min.", "r²SCAN+rVV10 relaxation, 2 runs (68 atoms, spin-polarised): 2.7 min (6 k-points, 5 steps) and 7.3 min (12 k-points, 11 steps) on 16 vCPUs (Intel Xeon).", "r²SCAN+rVV10 single point, 21 runs (68 atoms, 12 k-points, spin-polarised, light settings): 6.0 to 25 min each on 16 vCPUs (Intel Xeon), summing to 5.3 h.", "r²SCAN+rVV10 single point, 8 runs (136 atoms, 6 k-points, spin-polarised, light settings): 14 to 23 min each on 32 vCPUs (Intel Xeon), summing to 2.4 h.", "r²SCAN+rVV10 single point with band energies, 3 runs (68 atoms, spin-polarised): from 2.9 min (6 k-points, bands at 12 k-points) to 23 min (24 k-points, bands at 57 k-points) on 16 vCPUs (Intel Xeon), summing to 33 min.", "r²SCAN+rVV10+SOC single point with band energies (68 atoms, 6 k-points, bands at 12 k-points): 20 min on 16 vCPUs (Intel Xeon).", "Together these used 200 vCPU-hours."]}}